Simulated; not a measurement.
{"formula": "FeAmO3", "space_group": "Pnma", "property": "Bader charges", "method": {"name": "r²SCAN+U (U = 2.5 eV on Fe), with Bader's analysis of the density", "program": "our DFT code", "known_error": "In our tests on over 100 crystals, our DFT code's and VASP's mean charges of an element differed by 0.01 e in the median, and by about 0.3 e at most, in perchlorates, where our DFT code's match a calculation with all the electrons."}, "notes": ["A Bader charge is not an oxidation state: in a salt it's usually smaller, and in an alloy it also counts how the atoms share the space.", "Our own script averages the atoms' charges, and gives any maximum of the density on a bond between two like atoms of a non-metal or metalloid to those atoms.", "The values leave out spin–orbit coupling.", "The remaining notes are on the crystal's structure and ground state.", "Nearly all the compounds of Am from which the hull is built are copies of like elements' compounds, so a missing competing phase is likelier than usual.", "A partly filled 5f shell has several states in r²SCAN, and a calculation can end in one that is up to 0.1 eV per atom above the lowest, with another gap and another ranking of the magnetic orders. In our tests against measurement, r²SCAN bound trivalent americium too weakly, by about 0.8 eV for each Am atom, and tetravalent by 0.4. So it can make americium divalent where it really isn't.", "The ground state's moments on americium are the spins alone, without the orbital moments that spin–orbit coupling brings. In trivalent americium, the usual kind, the orbital moment cancels the spin, so americium may really have no moment.", "r²SCAN puts the filled 5f levels of americium too high and the empty ones too low, so the real gap may be much wider than r²SCAN's, as it was by 1.5 to 2 eV in our tests of three dioxides.", "r²SCAN+U can choose the wrong magnetic order, or give one to a crystal that really has none."], "caution": "The crystal's structure or ground state is in some doubt; see the notes after the results.", "structure": {"cell": {"a": 5.565, "b": 7.787, "c": 5.455}, "sites": [["Fe", "4a", 0, 0, 0], ["Am", "4c", 0.0432, 0.25, 0.4965], ["O", "4c", 0.477, 0.25, 0.5783], ["O", "8d", 0.1914, 0.5379, 0.6912]], "relaxed_in": "r²SCAN+U (U = 2.5 eV on Fe)", "starting_structure": "a guess, made by putting other elements into another crystal's structure, with its cell estimated from like compounds, by learned potentials and a fit to DFT's volumes"}, "values": {"mean_charges_e": {"Fe": 1.88, "Am": 2.09, "O": -1.32}, "mean_basin_volumes_Å3": {"Fe": 7.3, "Am": 16.8, "O": 11.7}}, "ground_state": {"method": "r²SCAN+U", "program": "our DFT code", "energy_above_hull_meV_per_atom": 16, "magnetic_order": "ferrimagnetic"}, "notes_on_the_results": {"notes": ["The remaining notes are on the crystal's structure and ground state.", "The lowest calculated mixture of competing phases rests on the fitted energy of Fe, with which that metal's compounds are usually off by 0.1 eV for each of its atoms, and seldom by over 0.3. Alloys and other metal-rich compounds of Fe are left out in r²SCAN+U, and one of them might lower the mixture."]}, "run_times": {"this_property": ["Our DFT code, r²SCAN+U single point with Bader charges (20 atoms, 168 k-points, spin-polarised): 96 s on 16 vCPUs (Intel Xeon)."]}}